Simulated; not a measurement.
{"formula": "Sc6SnP2Se3", "space_group": "C2/m", "property": "Mössbauer parameters", "of": {"nucleus": "119Sn"}, "method": {"name": "r²SCAN", "program": "dft", "known_error": "In our tests its isomer shifts missed 27 measured ones by 0.12 mm/s on average, and its splittings were typically a quarter off, and too large for tin(II)."}, "notes": ["The parameters are for atoms at rest. Velocities are for the γ ray of 23.87 keV. The splitting has the sign of eQVzz, for the excited level's tabulated quadrupole moment Q of −132 mb (Stone, IAEA, INDC(NDS)-0833, 2021).", "The isomer shift is against CaSnO₃ or SnO₂, from the density at the nucleus by a straight line that is fitted to the measured shifts of 27 sites. How well it ranks similar crystals hasn't been tested.", "Spin–orbit coupling is left out, which can move the gradients at and beside Sn. In our tests it moved some heavy elements' by next to nothing, and Bi's in Bi₂Se₃ by over half."], "values": {"sites": {"Sn": {"isomer_shift_mm_per_s": 1.98, "quadrupole_splitting_mm_per_s": -0.57, "Vzz_1e21_V_per_m2": 6.7, "asymmetry": 0.41, "Vzz_axis": "along b"}}}, "structure": {"cell": {"a": 16.979, "b": 3.842, "c": 7.863, "beta": 103.66}, "sites": [["Sc", "4i", 0.1712, 0, 0.1071], ["Sc", "4i", 0.1743, 0, 0.5715], ["Sc", "4i", 0.4934, 0, 0.7373], ["Sn", "2a", 0, 0, 0], ["P", "4i", 0.3321, 0, 0.6629], ["Se", "2c", 0, 0, 0.5], ["Se", "4i", 0.3347, 0, 0.1682]], "relaxed_in": "r²SCAN", "starting_structure": "a calculated one from the Alexandria database"}, "ground_state": {"method": "r²SCAN", "program": "dft", "energy_above_hull_meV_per_atom": 55, "magnetic_order": "none"}, "notes_on_the_results": {"notes": ["By Löwdin's projections, Sn's valence shell holds 1.45 s and 3.42 p electrons, of which the p orbital along the axis of Vzz holds 1.07 electrons, and the two across it 1.18 each on average. These counts move charge from anions to cations, so they compare only between sites with like neighbours, and to about 0.03 electron. In our tests an imbalance of under 0.2 electron followed the gradient poorly. In a few test crystals an s electron was worth about +3.6 mm/s of shift, and a p electron −0.4."]}, "run_times": {"this_property": ["r²SCAN single point with electric field gradients, 2 runs (12 atoms): 20 s (405 k-points) and 24 s (864 k-points) on 16 vCPUs (AMD EPYC).", "r²SCAN single point (12 atoms, 405 k-points): 18 s on 16 vCPUs (AMD EPYC).", "Together these used 17 vCPU-minutes."]}}